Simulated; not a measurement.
{"formula": "CsRbSeS", "space_group": "P3m1", "property": "orbital make-up of the electronic states", "method": {"name": "r²SCAN+rVV10, with Löwdin's projections of the states", "program": "our DFT code", "known_error": "In our tests on 61 crystals, our DFT code and VASP agreed within 0.05 eV on a centre and 1 point on a share nine times in ten, but another choice of orbitals often changes a share by 10 to 60% of itself, and typically moves a centre by 0.1 eV, or by 0.3 for an early metal's d and 0.7 for a metal's p."}, "notes": ["Our DFT code projects the states on free atoms' orbitals, made orthogonal by Löwdin's method, and our own script averages over energy, so counts and shares are approximate.", "A shell's centre is the mean energy of the middle 80% of its filled states, over all its element's atoms, and its marks are the means around their 10% and 90% points. Its count includes its share of the bonds, so a formally empty shell has one too.", "Energies are from the valence-band top, and states are counted down to −17 eV. A shell may have gaps between its marks, so its centre is a mean and needn't be a level. Weight in a distant band can pull a mark far out, and the centre too.", "The shares of the highest filled and the lowest empty state are means over any states that are degenerate with them. Those within 0.3 eV can differ, since a flatter band nearby can outweigh that state.", "The rest of the states lies in shells that aren't named, such as most elements' outer s, or in no orbital, as between the atoms. At the lowest empty state it is so large that the named shells are a poor description. Most metals' empty p shells aren't projected on, so their neighbours' counts and shares take in part of that weight.", "The empty d shell of Cs isn't projected on, so the other atoms' shares take in part of that weight.", "These states are calculated without spin–orbit coupling, which would split Cs 5p, Rb 4p and Se 4p.", "The remaining notes are on the crystal's structure and ground state.", "The gap in r²SCAN+rVV10 is typically 20 to 30% too narrow, by our tests."], "values": {"filled_shells": {"Cs 5p": {"electrons_per_atom": 6.0, "centre_eV": -8.48, "lower_mark_eV": -8.6, "upper_mark_eV": -8.4}, "Rb 4p": {"electrons_per_atom": 6.0, "centre_eV": -10.85, "lower_mark_eV": -11.1, "upper_mark_eV": -10.6}, "Se 4p": {"electrons_per_atom": 4.8, "centre_eV": -1.67, "lower_mark_eV": -4.6, "upper_mark_eV": -0.2}, "S 3p": {"electrons_per_atom": 4.9, "centre_eV": -1.86, "lower_mark_eV": -4.4, "upper_mark_eV": -0.2}}, "shares_within_0.3_eV_of_the_valence_band_top_percent": {"Se 4p": 51, "S 3p": 44, "the rest": 5}, "shares_within_0.3_eV_of_the_conduction_band_bottom_percent": {"Se 4p": 33, "S 3p": 28, "the rest": 39}, "shares_of_the_highest_filled_state_percent": {"Se 4p": 48, "S 3p": 47, "the rest": 5}, "shares_of_the_lowest_empty_state_percent": {"Se 4p": 30, "S 3p": 25, "the rest": 45}}, "structure": {"cell": {"a": 5.433, "c": 5.998}, "sites": [["Cs", "1a", 0, 0, 0], ["Rb", "1b", "1/3", "2/3", 0.466], ["Se", "1c", "2/3", "1/3", 0.6744], ["S", "1c", "2/3", "1/3", 0.2938]], "relaxed_in": "r²SCAN+rVV10", "starting_structure": "a calculated one from the Alexandria database"}, "ground_state": {"method": "r²SCAN+rVV10", "program": "our DFT code", "energy_above_hull_meV_per_atom": 28, "magnetic_order": "none"}, "notes_on_the_results": {"notes": ["The highest energy at which Cs 5p holds most of the states is −8.23 eV, and the next band begins 4.15 eV above that. The highest energy at which Rb 4p holds most of the states is −10.58 eV, with no empty range between that and the next filled states."]}, "run_times": {"this_property": ["Our DFT code, r²SCAN+rVV10 single point with density of states (4 atoms, 180 k-points, 1,440-point k-mesh for the density of states): 18 s on 16 vCPUs (Intel Xeon)."]}}